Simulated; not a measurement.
{"formula": "Ga7AlP8", "space_group": "F-43m", "property": "point defect", "of": {"defect": "O on P's site", "site": ["P", "16e", 0.375, 0.375, 0.375]}, "method": {"name": "r²SCAN supercell at one k-point, searched from several starting structures in PBEsol, corrected for its size, and set against HSE06's band edges", "program": "VASP 6.6.1, with our DFT code for the band edges and the permittivity, and pydefect 0.10.1 for the correction", "known_error": "Twenty donors' levels were 0.15 eV from measured ones on average, but the seven deeper than 0.1 eV were 0.4 off and the worst 1.4; formation energies were 0.5 eV off for Schottky and Frenkel pairs, nearly all in halides, and a like calculation of neutral oxygen vacancies was 0.8 eV off."}, "notes": ["O₂ is taken as no richer than at 1000 K and 1 bar, and all else is at 0 K.", "Only the nearest neighbours are listed, so longer bonds may be left out.", "The remaining notes are on the crystal's structure and ground state.", "The gap in r²SCAN is typically 20 to 30% too narrow, by our tests."], "caution": "Some of these results are doubtful; see the notes after them.", "structure": {"cell": {"a": 10.912}, "sites": [["Ga", "4a", 0, 0, 0], ["Ga", "24g", 0.0001, 0.25, 0.25], ["Al", "4b", 0.5, 0.5, 0.5], ["P", "16e", 0.375, 0.375, 0.375], ["P", "16e", 0.875, 0.875, 0.875]], "relaxed_in": "r²SCAN", "starting_structure": "an ordered model of a disordered alloy, made by putting other elements into a structure from the Materials Project or the Crystallography Open Database and relaxing it with the learned potential PET-OMat"}, "values": {"host_band_gap_eV": 2.27, "stable_charges": [1, 0, -1], "transition_levels": [{"charges": "+1/0", "above_valence_band_eV": 1.17, "below_conduction_band_eV": 1.1}, {"charges": "0/-1", "above_valence_band_eV": 1.5, "below_conduction_band_eV": 0.77}], "formation_energy_with_fermi_level_at_valence_band_top_eV": {"+1": 2.28, "0": 3.45, "-1": 4.95}, "formation_energy_with_fermi_level_in_mid_gap_eV": 3.42, "growth_for_these_energies": {"favours_the_defect": "most", "chemical_potentials_from_elements_at_0_K_eV": {"O": -5.22, "P": -1.05}, "in_equilibrium_with": ["elemental Ga", "solid GaP from the Materials Project", "solid Al₂O₃ from the Materials Project"]}, "unpaired_electrons": {"+1": 0, "0": 1, "-1": 0}, "capture_of_a_carrier": {"charge_before": 0, "captures": "hole", "zero_phonon_line_eV": 1.17, "relaxation_energy_eV": 0.22, "mean_phonon_energy_meV": 42, "huang_rhys_factor": null, "classical_barrier_to_nonradiative_capture_eV": 1.01, "emission_peak_if_radiative_eV": 0.94, "emission_width_at_300_K_eV": 0.28}}, "ground_state": {"method": "r²SCAN", "program": "our DFT code", "energy_above_hull_meV_per_atom": 2, "magnetic_order": "none"}, "notes_on_the_results": {"notes": ["Charges from +1 to −1 were calculated, in a supercell of 64 atoms whose images lie 10.9 Å apart. There, at one mean-value k-point, away from Γ, VASP relaxed nine defect structures with PBEsol, and then, with r²SCAN, the best at each charge that the defect held. A relaxation stops, often at its first step in the second functional, once it is predicted to gain under 4 meV more in the first or 8 meV in the second, and that gain is counted. One that runs out of steps may have up to 50 meV left. The size correction (after Kumagai and Oba) uses a static permittivity of 11.2. Of two sites it is on the one that is lowest at a charge of +1, by 0.32 eV in PBEsol. Its other charges were started only there, and on another site its levels may differ.", "Aligned by the mean electrostatic potential, HSE06's valence-band top lies 0.26 eV below r²SCAN's, and its conduction-band bottom 0.14 eV above r²SCAN's, whose gap is 1.87 eV with the supercell's settings. Unless it is said below, a deep level stays put while those edges move, so its depth changes by that edge's shift.", "At a charge of +1, it has 1 Al at 1.91 Å and 3 Ga at 2.26 to 2.32 Å, where P had 3 Ga at 2.36 Å and 1 Al at 2.36 Å. At a charge of 0, with one unpaired electron and 46% of the atoms' spin on one Ga, it has 1 Al at 1.84 Å and 2 Ga at 2.05 to 2.10 Å, where P had 3 Ga at 2.36 Å and 1 Al at 2.36 Å, and lies 0.6 Å off the site. At a charge of −1, it has 1 Al at 1.79 Å and 2 Ga at 1.95 to 2.18 Å, where P had 3 Ga at 2.36 Å and 1 Al at 2.36 Å, and lies 0.8 Å off the site, and one Ga atom has moved 0.7 Å towards the defect's site.", "These energies put the crystal 2 meV per atom above its competing phases of other formulas, which is within the functional's error, so it is taken as level with them, which narrows the chemical potentials' range or fixes them.", "At a charge of 0 the defect can capture a hole from the valence-band top, which frees 1.17 eV. The atoms then move, by 3.8 amu^½ Å in mass-weighted distance, and give 0.22 eV to phonons, so the emission peaks at 0.94 eV. Of that relaxation, 0.03 eV is the correction for the cell's size, mostly for the ions' polarisation beyond it. The motion and its forces are only those within the cell. By the forces that set off that motion, the phonons' mean energy is 42 meV, and so the Huang–Rhys factor is 5.3. That makes the band 0.23 eV wide at half its height in the cold, and 0.28 eV at 300 K. The two states' parabolas cross 1.0 eV up, which is the classical barrier to capture without light. Any error in HSE06's gap passes into these energies. Stiff modes rule the phonons' mean energy, and far softer ones the atoms' motion, so that Huang–Rhys factor can't be trusted. In our tests in GaN, this method's emission peaks were 0.15 to 0.9 eV too low."]}, "run_times": {"this_property": ["Our DFT code, r²SCAN single point (16 atoms, 3×3×3 k-mesh): 6 s on 4 vCPUs (AMD EPYC).", "Our DFT code, HSE06 single point with band energies (16 atoms, 3×3×3 k-mesh, bands at 2 k-points): 29 s on 16 vCPUs (AMD EPYC).", "Our DFT code, r²SCAN single point with band energies (16 atoms, 4×4×4 k-mesh, bands at 4 k-points): 12 s on 4 vCPUs (AMD EPYC).", "Our DFT code, r²SCAN DFPT Γ-point phonons, permittivity and Born charges with their ground state (16 atoms, 4×4×4 k-mesh, 4×4×4 k-mesh for the density and further k-points of its own for the field's response): 49 s on 16 vCPUs (AMD EPYC).", "pydefect, finite-size charge corrections, 10 runs: 2 to 3 s each on 4 vCPUs, summing to 22 s.", "Its runs, timed or not, include those on the perfect crystal, and any on an element, but not those behind its hull of competing phases."]}}